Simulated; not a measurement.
{"film": "amorphous Ga–Zn oxide (Ga:Zn = 1:2)", "defect": "none", "method": "Plane-wave PAW DFT in VASP 6.6.1, with the potentials In_d, Ga_d_GW, Zn, O and H, at 450 eV, in a periodic amorphous cell of about 72 metal atoms, made self-consistent at the one k-point (¼, ¼, ¼). Each run begins with a rough one in PBEsol, which in a charged cell gives a BRMIX warning, as it starts from neutral atoms. Every run is a single point at a structure that r²SCAN relaxed in our DFT code, in a cell that a learned potential had quenched. The O K edge is the absorption of X-rays by one O's 1s electron, in the dipole approximation, as the mean of three polarisations. The cell is made self-consistent, without spin, with a whole 1s electron or half of one taken from that O and from the cell, in the meta-GGA r²SCAN or LAK. With that density held, the empty levels are found at four special k-points. A line's energy is its level, plus the cost in total energy of the whole hole in the same functional, plus one constant for each method, which puts crystalline ZnO's highest peak at 537.6 eV, the median of seven published spectra, which span 1.1 eV. Lines are Gaussians, 1 eV wide at half height, and there are no vibrations or excitations of a second electron. Everything is for 528 to 548 eV. The edge is where the cross-section first reaches 0.25 Mb, the mean energy is weighted by it, and a peak is a maximum that stands out by 3% of the highest. An initial-state shift is the depth of r²SCAN's 1s level with no hole, less the mean in the perfect cell. The O were drawn at random. In, Ga and Zn count as bonded to O within 2.65, 2.35 and 2.5 Å, and to H within 2.45, 2.2 and 2.25, and H to O within 1.3.", "film's_making": "The film is modelled by 7 cubic, periodic and stoichiometric cells of 156 atoms, with no surface and no hydrogen of their own. A learned potential cooled each from a melt, at 30 K/ps from 1,900 to 700 K, at no pressure. Most compositions were cooled more slowly, but those like this one then tend to crystallise. 1 more of this film's cells was dropped for beginning to crystallise. r²SCAN relaxed the cells to zero pressure, though a cube keeps a shear stress of about 1 GPa, and aged them: it put a vacancy (neutral, and +2) or a proton at each O, or a hydride beside each metal atom, relaxed, undid that and relaxed again, and kept any form that was over 0.04 eV lower with no O–O or metal–metal bond. A wider search can still find lower ones. A sputtered or ALD film isn't made so, and its structure may differ.", "known_errors": "At three sites in r²SCAN with a whole hole, a 3×3×3 mesh in place of the four k-points changed the cross-section by 1% on average, and moved the edge and peaks by at most 0.1 eV, though a faint peak can come or go. No larger cell was tried, and no second code has repeated a spectrum.", "lab_check": "Six measured peaks of crystalline β-Ga₂O₃, In₂O₃ and Mg(OH)₂ were compared with our nearest ones. On the scale that we had fixed beforehand, from the highest peaks of ZnO and MgO, r²SCAN's with a whole hole were 1.0 eV off on average, or 30% of the peaks' spacing, which misses our bar of 15%. That matched different peaks of MgO, so after seeing the spectra we set the scale here on ZnO alone. On it the miss is 0.5 eV (15%) with a whole hole in either functional, which is no fresh test. Half a hole does as well on the oxides, but gives no separate first peak in the hydroxide. The heights weren't checked, and we found no measured spectrum of a film like these or of a defect.", "series": "O K edges: perfect cells of amorphous Ga–Zn oxide (Ga:Zn = 1:2)", "cell": {"name": "cell 4", "atoms": "Ga24 Zn48 O84", "side_Å": 12.56, "film's_density_g/cm³": 5.14}, "atoms": [{"O": "atom 97", "neighbours_(and_how_many_O_each_metal_has)": "Zn at 1.91 Å (4 O), Ga at 1.95 Å (5 O), Zn at 2.01 Å (4 O), Zn at 2.02 Å (5 O)", "initial-state_shift_in_r²SCAN_eV": -0.46, "cross-section_in_Mb_at_every_0.5_eV_from_528_eV": {"r²SCAN, whole hole": "0.00 0.00 0.00 0.00 0.00 0.01 0.03 0.07 0.14 0.23 0.35 0.59 0.94 1.17 1.08 0.83 0.67 0.68 0.76 0.81 0.89 0.89 0.75 0.59 0.55 0.64 0.77 0.74 0.60 0.50 0.49 0.48 0.48 0.50 0.45 0.37 0.33 0.32 0.31 0.31 0.33"}, "peaks_in_eV_(and_Mb)": {"r²SCAN, whole hole": "534.6 (1.18), 538.3 (0.91), 541.1 (0.78)", "r²SCAN, half a hole": "534.6 (1.08), 538.3 (1.02), 541.3 (0.93), 544.1 (0.67)", "LAK, whole hole": "534.4 (1.12), 538.2 (0.86), 541.1 (0.75), 544.4 (0.49)"}, "edge_eV": {"r²SCAN, whole hole": 532.59, "r²SCAN, half a hole": 532.69, "LAK, whole hole": 532.57}, "mean_energy_eV": {"r²SCAN, whole hole": 539.05, "r²SCAN, half a hole": 539.43, "LAK, whole hole": 539.02}}, {"O": "atom 87", "neighbours_(and_how_many_O_each_metal_has)": "Ga at 1.81 Å (4 O), Zn at 1.94 Å (4 O), Zn at 2.02 Å (4 O), Zn at 2.21 Å (4 O)", "initial-state_shift_in_r²SCAN_eV": 0.11, "cross-section_in_Mb_at_every_0.5_eV_from_528_eV": {"r²SCAN, whole hole": "0.00 0.00 0.00 0.00 0.00 0.00 0.02 0.08 0.18 0.33 0.50 0.74 0.95 1.02 1.05 1.01 0.89 0.86 0.92 0.97 0.82 0.59 0.47 0.42 0.43 0.48 0.55 0.63 0.65 0.59 0.49 0.42 0.35 0.30 0.27 0.28 0.31 0.35 0.38 0.40 0.41"}, "peaks_in_eV_(and_Mb)": {"r²SCAN, whole hole": "535.1 (1.05), 537.4 (0.97), 541.8 (0.65)", "r²SCAN, half a hole": "535.1 (1.06), 537.4 (1.26), 541.8 (0.83)", "LAK, whole hole": "534.8 (1.01), 537.3 (0.96), 541.7 (0.62)"}, "edge_eV": {"r²SCAN, whole hole": 532.24, "r²SCAN, half a hole": 532.42, "LAK, whole hole": 532.15}, "mean_energy_eV": {"r²SCAN, whole hole": 538.7, "r²SCAN, half a hole": 539.07, "LAK, whole hole": 538.64}}, {"O": "atom 133", "neighbours_(and_how_many_O_each_metal_has)": "Ga at 1.84 Å (4 O), Zn at 1.91 Å (4 O), Ga at 1.94 Å (5 O)", "initial-state_shift_in_r²SCAN_eV": -0.26, "cross-section_in_Mb_at_every_0.5_eV_from_528_eV": {"r²SCAN, whole hole": "0.00 0.00 0.00 0.00 0.00 0.00 0.01 0.04 0.11 0.22 0.40 0.69 0.97 1.06 1.03 0.96 0.88 0.85 0.83 0.79 0.74 0.72 0.73 0.71 0.66 0.65 0.65 0.55 0.43 0.41 0.42 0.41 0.42 0.38 0.35 0.34 0.30 0.27 0.27 0.28 0.30"}, "peaks_in_eV_(and_Mb)": {"r²SCAN, whole hole": "534.5 (1.06)", "r²SCAN, half a hole": "536.4 (0.98), 540.8 (0.92)", "LAK, whole hole": "534.6 (1.00)"}, "edge_eV": {"r²SCAN, whole hole": 532.6, "r²SCAN, half a hole": 532.7, "LAK, whole hole": 532.46}, "mean_energy_eV": {"r²SCAN, whole hole": 538.72, "r²SCAN, half a hole": 539.17, "LAK, whole hole": 538.68}}, {"O": "atom 154", "neighbours_(and_how_many_O_each_metal_has)": "Ga at 1.83 Å (4 O), Ga at 1.83 Å (4 O), Zn at 2.00 Å (5 O)", "initial-state_shift_in_r²SCAN_eV": -0.06, "cross-section_in_Mb_at_every_0.5_eV_from_528_eV": {"r²SCAN, whole hole": "0.00 0.00 0.00 0.00 0.00 0.00 0.01 0.03 0.09 0.19 0.34 0.59 0.91 1.14 1.21 1.20 1.21 1.08 0.75 0.59 0.59 0.60 0.60 0.60 0.59 0.54 0.45 0.44 0.49 0.51 0.49 0.42 0.35 0.34 0.35 0.35 0.32 0.31 0.36 0.40 0.41"}, "peaks_in_eV_(and_Mb)": {"r²SCAN, whole hole": "535.9 (1.21), 542.6 (0.51)", "r²SCAN, half a hole": "536.1 (1.52), 539.6 (0.85), 542.4 (0.66)", "LAK, whole hole": "535.9 (1.19), 539.8 (0.59), 542.5 (0.50)"}, "edge_eV": {"r²SCAN, whole hole": 532.72, "r²SCAN, half a hole": 532.87, "LAK, whole hole": 532.63}, "mean_energy_eV": {"r²SCAN, whole hole": 538.78, "r²SCAN, half a hole": 539.23, "LAK, whole hole": 538.71}}, {"O": "atom 150", "neighbours_(and_how_many_O_each_metal_has)": "Ga at 1.86 Å (4 O), Zn at 1.93 Å (4 O), Zn at 1.95 Å (4 O)", "initial-state_shift_in_r²SCAN_eV": -0.13, "cross-section_in_Mb_at_every_0.5_eV_from_528_eV": {"r²SCAN, whole hole": "0.00 0.00 0.00 0.00 0.00 0.00 0.01 0.05 0.14 0.34 0.62 0.95 1.10 1.04 1.02 1.01 0.92 0.80 0.76 0.81 0.83 0.75 0.65 0.57 0.48 0.39 0.33 0.32 0.32 0.34 0.38 0.38 0.36 0.36 0.37 0.36 0.37 0.38 0.38 0.39 0.38"}, "peaks_in_eV_(and_Mb)": {"r²SCAN, whole hole": "534.0 (1.10), 537.8 (0.84), 543.2 (0.39)", "r²SCAN, half a hole": "535.1 (1.06), 537.8 (1.08), 542.8 (0.47)", "LAK, whole hole": "533.8 (1.04), 535.1 (1.03), 537.7 (0.81), 543.2 (0.39)"}, "edge_eV": {"r²SCAN, whole hole": 532.31, "r²SCAN, half a hole": 532.21, "LAK, whole hole": 532.2}, "mean_energy_eV": {"r²SCAN, whole hole": 538.52, "r²SCAN, half a hole": 538.84, "LAK, whole hole": 538.47}}, {"O": "atom 117", "neighbours_(and_how_many_O_each_metal_has)": "Zn at 1.85 Å (3 O), Zn at 1.94 Å (4 O), Zn at 1.99 Å (5 O), Zn at 2.48 Å (5 O)", "initial-state_shift_in_r²SCAN_eV": 0.0, "cross-section_in_Mb_at_every_0.5_eV_from_528_eV": {"r²SCAN, whole hole": "0.00 0.00 0.00 0.00 0.00 0.04 0.15 0.25 0.40 0.65 0.86 0.92 0.88 0.93 1.03 0.92 0.72 0.61 0.55 0.49 0.44 0.41 0.44 0.46 0.44 0.42 0.49 0.63 0.70 0.68 0.57 0.51 0.51 0.47 0.41 0.36 0.33 0.34 0.37 0.39 0.39"}, "peaks_in_eV_(and_Mb)": {"r²SCAN, whole hole": "533.4 (0.92), 535.0 (1.03), 539.5 (0.46), 542.1 (0.70)", "r²SCAN, half a hole": "535.1 (1.15), 539.0 (0.55), 542.0 (0.82)", "LAK, whole hole": "533.3 (0.89), 534.8 (1.00), 539.5 (0.44), 542.1 (0.65)"}, "edge_eV": {"r²SCAN, whole hole": 531.5, "r²SCAN, half a hole": 531.37, "LAK, whole hole": 531.37}, "mean_energy_eV": {"r²SCAN, whole hole": 538.63, "r²SCAN, half a hole": 538.82, "LAK, whole hole": 538.54}}, {"O": "atom 136", "neighbours_(and_how_many_O_each_metal_has)": "Ga at 1.80 Å (4 O), Ga at 1.84 Å (5 O), Zn at 2.01 Å (4 O)", "initial-state_shift_in_r²SCAN_eV": -0.69, "cross-section_in_Mb_at_every_0.5_eV_from_528_eV": {"r²SCAN, whole hole": "0.00 0.00 0.00 0.00 0.00 0.00 0.02 0.04 0.10 0.19 0.37 0.60 0.77 0.93 1.07 1.04 0.84 0.74 0.79 0.81 0.83 0.87 0.86 0.72 0.54 0.47 0.45 0.48 0.51 0.49 0.45 0.47 0.52 0.49 0.43 0.40 0.38 0.35 0.35 0.33 0.31"}, "peaks_in_eV_(and_Mb)": {"r²SCAN, whole hole": "535.1 (1.09), 538.7 (0.88), 542.1 (0.51), 544.1 (0.53)", "r²SCAN, half a hole": "535.4 (1.00), 536.9 (1.02), 538.8 (1.08), 541.7 (0.68), 543.7 (0.66)", "LAK, whole hole": "535.1 (1.08), 538.7 (0.83), 542.1 (0.51), 544.1 (0.52)"}, "edge_eV": {"r²SCAN, whole hole": 532.68, "r²SCAN, half a hole": 532.73, "LAK, whole hole": 532.65}, "mean_energy_eV": {"r²SCAN, whole hole": 539.07, "r²SCAN, half a hole": 539.52, "LAK, whole hole": 539.03}}, {"O": "atom 130", "neighbours_(and_how_many_O_each_metal_has)": "Zn at 1.91 Å (4 O), Zn at 1.91 Å (4 O), Zn at 1.95 Å (4 O)", "initial-state_shift_in_r²SCAN_eV": -0.59, "cross-section_in_Mb_at_every_0.5_eV_from_528_eV": {"r²SCAN, whole hole": "0.00 0.00 0.00 0.00 0.01 0.04 0.10 0.20 0.33 0.49 0.73 0.97 1.04 0.98 0.93 0.95 0.96 0.97 0.85 0.68 0.51 0.38 0.36 0.38 0.43 0.47 0.46 0.41 0.38 0.35 0.33 0.32 0.37 0.42 0.42 0.40 0.41 0.42 0.42 0.40 0.38"}, "peaks_in_eV_(and_Mb)": {"r²SCAN, whole hole": "533.9 (1.04), 536.4 (0.97), 540.7 (0.48), 544.7 (0.43)", "r²SCAN, half a hole": "536.4 (1.26), 540.3 (0.60), 544.3 (0.49)", "LAK, whole hole": "533.8 (1.03), 536.3 (0.96), 540.6 (0.45), 544.6 (0.42)"}, "edge_eV": {"r²SCAN, whole hole": 531.69, "r²SCAN, half a hole": 531.6, "LAK, whole hole": 531.62}, "mean_energy_eV": {"r²SCAN, whole hole": 538.41, "r²SCAN, half a hole": 538.59, "LAK, whole hole": 538.35}}], "mean_spectrum_of_those_atoms": {"cross-section_in_Mb_at_every_0.5_eV_from_528_eV": {"r²SCAN, whole hole": "0.00 0.00 0.00 0.00 0.00 0.01 0.04 0.10 0.19 0.33 0.52 0.76 0.94 1.03 1.05 0.99 0.89 0.82 0.78 0.74 0.71 0.65 0.61 0.56 0.52 0.51 0.52 0.52 0.51 0.48 0.45 0.43 0.42 0.41 0.38 0.36 0.34 0.34 0.35 0.36 0.36", "r²SCAN, half a hole": "0.00 0.00 0.00 0.00 0.01 0.03 0.07 0.13 0.21 0.31 0.46 0.64 0.79 0.92 1.01 1.02 1.03 1.03 0.99 0.93 0.86 0.82 0.78 0.72 0.66 0.64 0.66 0.67 0.65 0.61 0.57 0.54 0.52 0.50 0.46 0.43 0.41 0.41 0.42 0.42 0.40", "LAK, whole hole": "0.00 0.00 0.00 0.00 0.00 0.02 0.06 0.11 0.21 0.36 0.56 0.78 0.94 1.01 1.02 0.94 0.85 0.80 0.75 0.71 0.67 0.61 0.57 0.53 0.49 0.48 0.49 0.50 0.49 0.47 0.44 0.42 0.41 0.40 0.38 0.35 0.34 0.34 0.35 0.35 0.35"}, "peaks_in_eV_(and_Mb)": {"r²SCAN, whole hole": "534.9 (1.05)", "r²SCAN, half a hole": "536.2 (1.04)", "LAK, whole hole": "534.8 (1.02)"}, "edge_eV": {"r²SCAN, whole hole": 532.24, "r²SCAN, half a hole": 532.22, "LAK, whole hole": 532.15}, "mean_energy_eV": {"r²SCAN, whole hole": 538.74, "r²SCAN, half a hole": 539.08, "LAK, whole hole": 538.68}}, "run_times": ["r²SCAN ground state, with core levels and field gradients, in VASP (156 atoms): 521 s on 16 vCPUs (Intel Xeon).", "r²SCAN single point with a core hole, and its absorption at that density, in VASP, 8 runs (156 atoms): 1,231 to 2,333 s each on 16 vCPUs (AMD EPYC, Intel Xeon).", "r²SCAN single point with half a core hole, and its absorption at that density, in VASP, 8 runs (156 atoms): 1,808 to 2,659 s each on 16 vCPUs (AMD EPYC, Intel Xeon).", "LAK single point with a core hole, and its absorption at that density, in VASP, 8 runs (156 atoms): 1,149 to 3,151 s each on 16 vCPUs (AMD EPYC, Intel Xeon).", "LAK ground state, with core levels and field gradients, in VASP (156 atoms): 581 s on 16 vCPUs (AMD EPYC)."]}